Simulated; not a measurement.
{"formula": "LaAuOTe", "space_group": "Cmme", "property": "spin–orbit splittings at the band edges", "method": {"name": "r²SCAN with spin–orbit coupling", "program": "dft", "known_error": "In our tests on 11 semiconductors with no atom heavier than tellurium, r²SCAN's split-off energies were typically 5% under the measured ones (in Carrier and Wei, arXiv:cond-mat/0403409), while its gaps are usually too narrow, and its spin splittings have had only one test against measurement (Sakano et al., arXiv:1205.3005)."}, "notes": ["The bands, and so the gap, were made self-consistent with spin–orbit coupling, with no atom moved.", "The crystal has an inversion, which with time reversal keeps every level twofold, so no band's spins are split.", "Coordinates of k are in the reciprocal axes of the conventional cell.", "The remaining notes are on the crystal's structure and ground state.", "With spin–orbit coupling a gap in r²SCAN is usually too narrow, so it needn't be nearer the real one than the gap without."], "caution": "The crystal's structure or ground state is in some doubt; see the notes after the results.", "structure": {"cell": {"a": 5.969, "b": 6.018, "c": 10.331}, "sites": [["La", "4g", 0, 0.25, 0.3872], ["Au", "4e", 0.25, 0.25, 0], ["O", "4b", 0.25, 0, 0.5], ["Te", "4g", 0, 0.25, 0.7881]], "relaxed_in": "r²SCAN", "starting_structure": "a calculated one from the Open Quantum Materials Database"}, "values": {"r²SCAN_gap_without_the_coupling_eV": 0.74, "r²SCAN_gap_with_the_coupling_eV": 0.61, "valence_top_at": "zone-boundary point k = (0, 0, 0.5)", "conduction_bottom_at": "near k = (0.81, 0, 0)", "valence_spin_splitting_meV": 0, "valence_spin_splitting_coefficient_α_eV_Å": 0, "conduction_spin_splitting_meV": 0, "conduction_spin_splitting_coefficient_α_eV_Å": 0}, "ground_state": {"method": "r²SCAN", "program": "dft", "energy_above_hull_meV_per_atom": 51, "magnetic_order": "none"}, "notes_on_the_results": {"notes": ["Without the coupling, neither edge is a threefold level that lies clear of the other bands, so no split-off energy is given.", "The remaining notes are on the crystal's structure and ground state.", "The crystal's relaxation began in space group Pba2 with 16 atoms in the primitive cell, and ended within 0.03 Å of the higher symmetry of space group Cmme.", "Without spin–orbit coupling, a narrow gap in r²SCAN of a compound of Sb, Te, Hg or Tl can be too wide as well as too narrow."]}, "run_times": {"this_property": ["r²SCAN+SOC single point with band energies (8 atoms, 100 k-points, with a search for the band edges over many further k-points): 8 s on 16 vCPUs (AMD EPYC)."]}}